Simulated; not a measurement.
{"material": "amorphous SiO₂/largely crystalline HfO₂ with an oxide layer of Ce", "family": "dipole layers between amorphous silica and largely crystalline hafnia", "design": {"dopant": "Ce", "codopant": null, "share": 50}, "added_cations_1e14_per_cm2": {"Ce": 7.26}, "method": "Learned potentials made this structure. NEP89 quenched the two films, and PET-MAD relaxed them, and then, with every mass set to 25 u, melted the middle of the stack at 5000 K, held it at 3200 K for 4.5 ps, cooled it to 1400 K in 9 ps and then to 100 K, and relaxed it. r²SCAN at 500 eV (PAW, Γ point, dipole correction) then relaxed it for up to 12 steps, towards 0.12 eV/Å. Atoms tagged 0 stayed where the potentials put them, and those tagged 2 moved as one body. The undoped stacks' and crystalline oxides' values were calculated beforehand in the DFT code, with the same PAW files. A threshold shift is the vacuum step of a blank, which is the same stack with a layer of HfO₂, less this stack's.", "check_against_measurements": "This method missed its check: for six elements, differences between mean shifts were 0.32 V off, where 0.25 was allowed and predicting no change gives 0.44. That supports a large change's direction, and not its size. The other quantities are unchecked. No measured shift was compared for Ce.", "limits": "There is no silicon channel, gate metal or fixed charge, and the layer was put at the interface by hand. The potentials have no explicit long-range electrostatics. PET-MAD's energies favour large dipoles more than r²SCAN's do, so it probably exaggerates differences between layers. The slab's free faces can set its gap. The melt's height is fixed by an assumed volume for each oxide, which the added thickness mostly repeats.", "note": "This is one small glass. Its step scatters from glass to glass by 0.6 to 1.2 V, depending on the layer, so only the mean of many is a prediction. A state's shares are as the DFT code divides it among the atoms, and another division would give other shares.", "zero_of_the_shifts": "The blank only adds HfO₂ to HfO₂, which should shift nothing, yet its vacuum step lies 0.26 ± 0.05 V from that of the stack with no layer, for an unknown cause. So the zero of these shifts is unsure by about that much, and those from the blank were mostly more negative than the measured ones.", "threshold_shift_of_all_cells_V": {"mean": -0.481, "standard_error": 0.057, "cells": 124, "mean_from_the_stack_with_no_layer": -0.22}, "r2SCAN": {"vacuum_step_hafnia_less_silica_eV": -0.999, "slab_gap_eV": 1.362, "highest_filled_state_shares": {"Si": 0.0, "O": 0.95, "Hf": 0.05, "Ce": 0.0}, "lowest_empty_state_shares": {"Si": 0.0, "O": 0.04, "Hf": 0.0, "Ce": 0.96}, "threshold_shift_V": -0.544, "largest_force_left_eV_per_angstrom": 0.583, "dopants": {"Ce": {"effective_coordination_number": 4.64, "oxygen_bond_angstrom": 2.2, "share_of_its_oxygens_on_Si": 0.48, "share_of_its_oxygens_on_Hf": 0.36}}, "Si_O_Si_bridges": 41, "oxygens_on_one_Si": 15, "O_O_bonds": 0}, "structure_from_the_learned_potentials": {"cell_angstrom": [10.5, 10.5, 30.0], "elements": "Si O Si Si Si O O O O Si O O Si O O O O O Si O O Si O O Si Si O Si O Si O O O O Si O O Si O Si O O O Si Si O Si Si Si O Si O O O Si O O O O O O O O Si O O O O O Si O O Hf O Hf O O O O O O Hf O O O Hf Hf O Hf O O Hf Hf Hf O O Hf O Hf O O Hf Hf Hf O Hf O O O Hf O O Hf Hf Hf O O O O O O Hf O O Hf O O O O O O O O O O Hf O O Hf Hf O O O O Ce O O O O O O Ce O Ce O O O O O O O Ce Ce Ce Ce O O Ce", "tags": "000010011100010000011100110110011101101110000110110000111001101111001000221212122212212122222111211121122122221122122121122111222221111112111111111111111111111111111111", "positions_angstrom": [[8.664, 9.329, 6.484], [10.185, 8.838, 6.423], [7.684, 6.596, 6.337], [7.259, 2.282, 8.763], [8.102, 6.852, 11.77], [2.057, 10.131, 6.405], [5.978, 1.662, 7.969], [1.988, 6.373, 11.828], [3.398, 8.587, 12.394], [2.802, 2.398, 9.34], [9.453, 3.037, 5.49], [3.985, 9.291, 7.88], [4.941, 5.082, 6.51], [10.0, 10.308, 10.008], [10.035, 4.465, 7.739], [1.264, 8.725, 8.469], [8.048, 9.364, 8.004], [1.68, 3.224, 8.536], [7.469, 8.053, 8.803], [1.646, 2.329, 15.137], [3.664, 7.43, 10.063], [3.421, 9.922, 11.464], [6.226, 5.941, 5.994], [8.746, 0.332, 5.874], [5.288, 4.349, 9.401], [3.448, 7.107, 11.698], [8.416, 2.32, 7.648], [8.992, 0.737, 10.92], [4.245, 3.122, 9.416], [5.539, 1.998, 6.423], [4.389, 0.881, 6.153], [8.069, 0.047, 12.031], [0.288, 7.896, 10.6], [7.706, 1.309, 9.964], [3.386, 0.126, 7.194], [2.251, 2.314, 10.832], [0.467, 5.14, 10.11], [2.026, 5.938, 6.358], [7.275, 5.442, 11.94], [5.597, 5.041, 12.305], [6.802, 3.702, 9.348], [6.88, 1.986, 5.5], [7.811, 8.13, 5.736], [4.512, 8.522, 9.181], [0.859, 4.606, 8.653], [9.749, 2.064, 11.44], [3.087, 2.208, 15.976], [1.22, 8.806, 6.847], [0.541, 6.406, 11.121], [5.249, 5.304, 10.643], [9.922, 4.499, 6.11], [8.8, 5.603, 5.715], [1.813, 5.718, 7.958], [5.887, 7.891, 8.663], [7.594, 6.763, 17.845], [1.315, 6.548, 18.805], [2.234, 8.828, 16.988], [4.932, 5.23, 8.114], [3.539, 5.602, 5.892], [1.997, 9.952, 10.684], [8.174, 8.279, 17.56], [0.9, 5.006, 5.594], [4.664, 9.734, 10.354], [0.756, 9.275, 9.916], [7.899, 7.706, 10.364], [8.635, 6.042, 18.867], [4.967, 3.49, 6.199], [1.839, 7.519, 6.104], [4.455, 6.248, 12.615], [8.409, 1.913, 6.076], [7.998, 6.759, 7.951], [3.024, 1.074, 8.438], [6.205, 5.206, 22.984], [7.316, 3.456, 22.694], [7.258, 9.243, 19.16], [10.038, 10.454, 22.496], [3.742, 0.763, 12.282], [7.647, 1.707, 24.508], [5.912, 0.322, 13.675], [4.838, 1.703, 24.46], [10.037, 3.449, 22.492], [3.54, 10.453, 24.083], [0.901, 8.793, 20.873], [2.068, 10.452, 22.691], [7.318, 10.458, 22.694], [4.501, 0.058, 20.369], [0.953, 1.703, 22.973], [3.368, 0.614, 16.078], [0.955, 8.703, 22.976], [2.396, 8.704, 24.505], [2.395, 1.706, 24.499], [8.792, 3.453, 24.081], [0.954, 5.202, 22.974], [0.071, 3.079, 16.25], [5.016, 3.421, 12.228], [8.691, 8.477, 20.446], [6.205, 8.707, 22.982], [1.638, 3.915, 19.409], [0.016, 4.983, 18.871], [4.069, 2.931, 14.893], [4.789, 10.456, 22.5], [4.832, 7.011, 20.211], [2.889, 5.25, 18.076], [8.792, 10.456, 24.083], [7.649, 5.204, 24.51], [2.047, 1.954, 19.117], [10.09, 1.704, 24.452], [4.839, 5.205, 24.458], [2.067, 6.953, 22.692], [6.202, 1.706, 22.983], [6.079, 1.584, 20.91], [9.177, 1.432, 16.402], [3.541, 6.952, 24.084], [3.538, 3.453, 24.083], [10.088, 10.213, 20.345], [10.035, 6.952, 22.492], [4.838, 8.703, 24.455], [3.584, 8.592, 20.591], [2.396, 5.203, 24.504], [6.701, 2.129, 16.369], [3.818, 2.082, 20.116], [8.794, 6.954, 24.084], [7.648, 8.71, 24.509], [0.74, 1.359, 20.599], [5.361, 3.418, 20.304], [6.531, 5.429, 20.904], [4.787, 6.954, 22.499], [10.09, 5.202, 24.449], [4.787, 3.454, 22.5], [2.068, 3.455, 22.687], [10.09, 8.699, 24.452], [6.025, 4.907, 13.975], [9.371, 3.476, 18.014], [6.077, 8.775, 20.83], [8.377, 0.461, 19.184], [8.536, 6.5, 20.887], [10.073, 5.292, 20.794], [7.317, 6.957, 22.699], [2.058, 8.466, 19.136], [7.906, 2.124, 17.985], [0.95, 1.506, 17.502], [5.576, 10.242, 18.669], [4.208, 5.415, 16.6], [6.214, 9.405, 15.972], [6.081, 1.339, 11.983], [3.715, 7.266, 18.491], [10.41, 7.734, 15.826], [7.371, 5.993, 16.477], [0.259, 9.532, 18.558], [9.654, 6.172, 11.98], [3.215, 2.964, 17.432], [4.397, 9.376, 16.752], [6.506, 3.36, 18.716], [8.628, 7.696, 15.112], [4.135, 5.056, 19.759], [6.353, 7.238, 18.804], [7.557, 2.374, 13.276], [1.035, 4.685, 17.003], [9.465, 3.878, 14.8], [7.914, 7.746, 13.081], [2.887, 10.47, 19.071], [0.488, 10.008, 16.468], [2.733, 2.86, 12.827], [9.313, 3.715, 12.745], [5.721, 4.256, 15.849], [9.262, 9.792, 14.949], [0.994, 3.865, 12.851], [7.591, 0.706, 14.861]]}, "structure_after_r2SCAN": {"cell_angstrom": [10.5, 10.5, 30.0], "elements": "Si O Si Si Si O O O O Si O O Si O O O O O Si O O Si O O Si Si O Si O Si O O O O Si O O Si O Si O O O Si Si O Si Si Si O Si O O O Si O O O O O O O O Si O O O O O Si O O Hf O Hf O O O O O O Hf O O O Hf Hf O Hf O O Hf Hf Hf O O Hf O Hf O O Hf Hf Hf O Hf O O O Hf O O Hf Hf Hf O O O O O O Hf O O Hf O O O O O O O O O O Hf O O Hf Hf O O O O Ce O O O O O O Ce O Ce O O O O O O O Ce Ce Ce Ce O O Ce", "tags": "000010011100010000011100110110011101101110000110110000111001101111001000221212122212212122222111211121122122221122122121122111222221111112111111111111111111111111111111", "positions_angstrom": [[8.664, 9.329, 6.484], [10.185, 8.838, 6.423], [7.684, 6.596, 6.337], [7.259, 2.282, 8.763], [8.106, 6.813, 11.664], [2.057, 10.131, 6.405], [5.978, 1.662, 7.969], [2.001, 6.384, 11.848], [3.401, 8.595, 12.385], [2.81, 2.398, 9.348], [9.453, 3.037, 5.49], [3.985, 9.291, 7.88], [4.941, 5.082, 6.51], [10.084, 10.383, 9.919], [10.035, 4.465, 7.739], [1.264, 8.725, 8.469], [8.048, 9.364, 8.004], [1.68, 3.224, 8.536], [7.469, 8.053, 8.803], [2.116, 1.893, 14.996], [3.656, 7.436, 10.06], [3.478, 9.922, 11.456], [6.226, 5.941, 5.994], [8.746, 0.332, 5.874], [5.284, 4.352, 9.401], [3.461, 7.112, 11.697], [8.416, 2.32, 7.648], [9.125, 0.885, 10.789], [4.252, 3.117, 9.419], [5.539, 1.998, 6.423], [4.389, 0.881, 6.153], [8.488, 0.29, 12.133], [0.326, 7.959, 10.643], [7.7, 1.276, 9.961], [3.386, 0.126, 7.194], [2.337, 2.28, 10.875], [0.487, 5.184, 10.108], [2.026, 5.938, 6.358], [7.318, 5.393, 11.764], [5.667, 5.1, 12.298], [6.799, 3.698, 9.351], [6.88, 1.986, 5.5], [7.811, 8.13, 5.736], [4.512, 8.522, 9.181], [0.859, 4.606, 8.653], [9.848, 2.305, 11.056], [3.528, 1.685, 15.867], [1.22, 8.806, 6.847], [0.563, 6.453, 11.125], [5.204, 5.289, 10.65], [9.922, 4.499, 6.11], [8.8, 5.603, 5.715], [1.813, 5.718, 7.958], [5.887, 7.891, 8.663], [7.919, 6.254, 17.807], [1.613, 5.848, 18.703], [2.374, 8.181, 16.872], [4.932, 5.23, 8.114], [3.539, 5.602, 5.892], [2.05, 9.999, 10.683], [8.328, 7.836, 17.537], [0.9, 5.006, 5.594], [4.701, 9.723, 10.345], [0.81, 9.308, 9.913], [7.977, 7.734, 10.31], [9.016, 5.52, 18.743], [4.967, 3.49, 6.199], [1.839, 7.519, 6.104], [4.503, 6.292, 12.614], [8.409, 1.913, 6.076], [7.998, 6.759, 7.951], [3.024, 1.074, 8.438], [6.447, 4.506, 22.947], [7.559, 2.756, 22.656], [7.481, 8.655, 19.225], [10.28, 9.753, 22.459], [3.877, 0.721, 12.321], [7.889, 1.007, 24.47], [6.338, 0.349, 13.71], [5.08, 1.003, 24.422], [10.279, 2.749, 22.455], [3.783, 9.753, 24.046], [1.144, 8.094, 20.849], [2.31, 9.752, 22.654], [7.56, 9.758, 22.657], [4.729, -0.64, 20.338], [1.195, 1.003, 22.936], [3.949, 0.135, 15.987], [1.197, 8.003, 22.938], [2.638, 8.004, 24.468], [2.638, 1.006, 24.462], [9.035, 2.753, 24.044], [1.197, 4.502, 22.937], [0.463, 2.263, 16.244], [5.046, 3.49, 12.317], [8.917, 7.818, 20.463], [6.448, 8.007, 22.945], [1.886, 3.188, 19.297], [0.295, 4.308, 18.775], [4.487, 2.48, 14.796], [5.031, 9.756, 22.463], [5.086, 6.331, 20.173], [3.178, 4.559, 18.003], [9.034, 9.755, 24.046], [7.891, 4.504, 24.473], [2.298, 1.226, 19.003], [10.332, 1.004, 24.415], [5.081, 4.504, 24.421], [2.309, 6.253, 22.655], [6.444, 1.006, 22.946], [6.282, 0.861, 20.876], [9.473, 0.638, 16.506], [3.783, 6.252, 24.047], [3.781, 2.753, 24.046], [10.322, 9.539, 20.33], [10.278, 6.252, 22.455], [5.081, 8.003, 24.418], [3.801, 7.898, 20.569], [2.638, 4.503, 24.467], [7.211, 1.881, 16.214], [4.039, 1.371, 20.041], [9.037, 6.253, 24.046], [7.891, 8.009, 24.472], [1.031, 0.65, 20.509], [5.574, 2.716, 20.284], [6.774, 4.724, 20.868], [5.03, 6.254, 22.462], [10.333, 4.501, 24.412], [5.03, 2.753, 22.463], [2.31, 2.755, 22.65], [10.333, 7.998, 24.414], [6.229, 5.106, 13.928], [9.648, 2.819, 17.916], [6.269, 8.138, 20.814], [8.625, -0.157, 19.226], [8.787, 5.817, 20.825], [10.307, 4.601, 20.701], [7.559, 6.257, 22.662], [2.273, 7.772, 19.126], [8.183, 1.508, 17.939], [1.353, 0.763, 17.287], [5.799, 9.565, 18.592], [4.492, 4.824, 16.532], [6.225, 8.361, 15.738], [6.168, 1.379, 12.09], [4.0, 6.637, 18.445], [10.074, 7.171, 15.667], [7.585, 5.493, 16.453], [0.469, 8.803, 18.583], [9.667, 6.193, 11.972], [3.544, 2.384, 17.355], [4.422, 8.727, 16.775], [6.788, 2.649, 18.771], [7.999, 7.44, 14.976], [4.38, 4.381, 19.7], [6.706, 6.571, 18.872], [7.643, 2.67, 13.108], [1.284, 3.973, 16.899], [9.894, 2.522, 14.531], [7.692, 7.738, 12.874], [3.164, 9.733, 18.954], [0.262, 8.964, 16.436], [2.907, 2.8, 12.886], [9.526, 3.65, 12.679], [6.049, 3.873, 15.62], [9.138, 9.296, 14.803], [1.094, 3.857, 12.901], [8.319, 0.791, 14.545]]}, "run_times": ["melt and quench of 2 cells with the learned potential PET-MAD, 64 runs (168 atoms): 2,114 to 5,692 s each on 4 vCPUs (AMD EPYC, Intel Xeon).", "r²SCAN relaxation, 128 runs (168 atoms): 595 to 18,327 s each on 16 vCPUs (AMD EPYC, Intel Xeon).", "HSE06 single point, 4 runs (168 atoms): 548 to 1,435 s each on 16 vCPUs (AMD EPYC, Intel Xeon)."]}